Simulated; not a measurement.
{"formula": "Ba3La2(CO3)5F2", "space_group": "C2/m", "property": "phonon spectrum", "method": {"name": "harmonic phonons by finite displacements in r²SCAN", "program": "The DFT code for the forces and phonopy 4.13 for the interpolation, with our own scripts for the force constants and sums", "known_error": "In our tests of r²SCAN on insulators without moments, the highest optical frequency at Γ, without any longitudinal shift, was typically 1.3% from the measured one (91 crystals) and the entropy at 298 K 1.2% (62), with nine in ten within about 6 and 4%, but one soft polar mode was 30% too low."}, "notes": ["The force constants are from frozen waves at 6 distinct wavevectors, on a superlattice that is at least 10 Å across.", "The LO–TO splitting is from Born charges and ε∞ found by perturbation theory with r²SCAN.", "The optical frequencies at Γ are without the shift of the longitudinal modes.", "The sums over the modes are given whether or not the crystal survives to each temperature, and leave out anharmonicity and thermal expansion.", "An instability between the calculated wavevectors could be missed, as could a weak one to a uniform strain.", "The Debye temperature is that of a Debye spectrum with the same mean frequency, and can lie far from the usual one, which rests on the sound waves.", "The dispersion's lines are in the reciprocal axes of the conventional cell, and run from Γ up to the wave that doubles the primitive cell. A point with * is interpolated, which is least sure for the lowest branches, and can make a real mode imaginary. At ζ = 0 the longitudinal modes have their shift for that direction. Only the lowest and the highest modes are listed, and … stands for the rest.", "Wavevectors q are in the reciprocal axes of the conventional cell.", "The remaining notes are on the crystal's structure and ground state.", "The gap in r²SCAN is typically 20 to 30% too narrow, by our tests."], "structure": {"cell": {"a": 21.49, "b": 5.106, "c": 13.275, "beta": 94.81}, "sites": [["Ba", "2a", 0, 0, 0], ["Ba", "2d", 0, 0.5, 0.5], ["Ba", "4i", 0.1862, 0, 0.5954], ["Ba", "4i", 0.3075, 0, 0.8995], ["La", "4i", 0.1001, 0, 0.3155], ["La", "4i", 0.3948, 0, 0.2121], ["C", "4i", 0.0414, 0, 0.6996], ["C", "4i", 0.1503, 0, 0.9612], ["C", "4i", 0.254, 0, 0.2244], ["C", "4i", 0.3391, 0, 0.5969], ["C", "4i", 0.4516, 0, 0.8545], ["O", "4i", 0.0993, 0, 0.7336], ["O", "4i", 0.1943, 0, 0.2194], ["O", "4i", 0.2058, 0, 0.0036], ["O", "4i", 0.3974, 0, 0.6305], ["O", "4i", 0.4905, 0, 0.1131], ["O", "8j", 0.0125, 0.2182, 0.6858], ["O", "8j", 0.0779, 0.2817, 0.1584], ["O", "8j", 0.1211, 0.2178, 0.9426], ["O", "8j", 0.1895, 0.2808, 0.4167], ["O", "8j", 0.2153, 0.2832, 0.7754], ["F", "4i", 0.073, 0, 0.4861], ["F", "4i", 0.3747, 0, 0.388]], "relaxed_in": "r²SCAN", "starting_structure": "a measured one from the Crystallography Open Database"}, "values": {"has_imaginary_modes": false, "highest_frequency_cm-1": 1551, "optical_frequencies_at_gamma_cm-1": [50, 54, 56, 61, 63, 64, 67, 67, 70, 72, 74, 76, 82, 85, 86, 88, 90, 97, 99, 100, 105, 107, 107, 111, 114, 117, 118, 125, 128, 131, 131, 131, 133, 138, 144, 146, 148, 149, 150, 155, 158, 161, 163, 163, 164, 166, 167, 167, 175, 177, 178, 178, 179, 180, 184, 184, 186, 187, 188, 192, 192, 196, 196, 197, 200, 201, 202, 204, 208, 212, 212, 213, 214, 218, 218, 219, 221, 227, 231, 233, 233, 234, 237, 239, 243, 244, 259, 261, 261, 262, 267, 276, 288, 291, 294, 310, 321, 322, 325, 679, 679, 684, 684, 687, 688, 690, 694, 695, 695, 700, 702, 708, 709, 712, 712, 714, 714, 725, 726, 852, 852, 854, 855, 859, 860, 864, 866, 869, 870, 1081, 1081, 1090, 1091, 1095, 1095, 1097, 1098, 1102, 1102, 1394, 1396, 1416, 1421, 1429, 1431, 1433, 1450, 1454, 1468, 1469, 1469, 1478, 1480, 1481, 1483, 1484, 1506, 1538, 1539], "highest_longitudinal_frequency_at_gamma_cm-1": 1548, "frequencies_at_zone_boundary_cm-1": {"q = (0, 0, 1/2)": [28, 30, 33, 35, 52, 55, 56, 56, 65, 66, 71, 72, 72, 77, 78, 80, 82, 85, 86, 87, 90, 95, 100, 106, 108, 108, 109, 113, 120, 122, 128, 129, 130, 131, 137, 142, 142, 144, 147, 147, 148, 152, 156, 158, 159, 160, 163, 164, 168, 171, 172, 172, 176, 177, 177, 181, 181, 183, 185, 186, 187, 188, 190, 191, 194, 198, 198, 200, 202, 207, 208, 212, 212, 212, 213, 215, 216, 224, 226, 226, 232, 233, 234, 234, 235, 237, 240, 243, 255, 257, 261, 261, 268, 270, 287, 288, 295, 295, 314, 318, 325, 351, 679, 679, 684, 685, 687, 688, 690, 694, 695, 695, 700, 702, 708, 709, 712, 712, 714, 715, 725, 726, 852, 853, 855, 857, 860, 860, 864, 866, 870, 873, 1081, 1081, 1090, 1091, 1095, 1095, 1097, 1098, 1102, 1102, 1394, 1396, 1416, 1421, 1431, 1433, 1440, 1445, 1460, 1466, 1469, 1474, 1480, 1480, 1481, 1484, 1485, 1500, 1536, 1542], "q = (1, 0, 1/2)": [36, 42, 46, 48, 53, 53, 55, 57, 60, 72, 72, 75, 78, 82, 84, 86, 86, 87, 89, 91, 92, 97, 98, 100, 100, 104, 111, 116, 119, 122, 123, 125, 129, 130, 136, 138, 140, 141, 143, 146, 147, 148, 149, 152, 152, 155, 161, 165, 166, 169, 170, 176, 178, 178, 178, 184, 186, 186, 187, 187, 189, 190, 191, 192, 192, 194, 199, 200, 201, 204, 206, 208, 212, 212, 220, 221, 221, 223, 226, 226, 228, 228, 234, 235, 236, 239, 248, 248, 251, 253, 260, 262, 272, 273, 280, 290, 305, 306, 310, 316, 327, 333, 679, 679, 684, 684, 687, 688, 690, 695, 695, 695, 701, 703, 708, 709, 712, 712, 713, 713, 726, 728, 852, 852, 854, 856, 859, 860, 864, 866, 870, 870, 1081, 1081, 1090, 1090, 1095, 1095, 1097, 1098, 1102, 1102, 1394, 1396, 1418, 1419, 1430, 1434, 1446, 1459, 1468, 1469, 1469, 1479, 1479, 1483, 1483, 1494, 1507, 1518, 1534, 1536], "q = (1, 0, 0)": [36, 37, 37, 40, 51, 60, 62, 62, 69, 70, 73, 74, 75, 76, 77, 80, 83, 85, 88, 92, 97, 98, 100, 105, 106, 111, 113, 118, 122, 122, 123, 124, 129, 130, 133, 136, 137, 138, 142, 143, 144, 149, 152, 152, 152, 159, 164, 165, 167, 168, 171, 175, 176, 178, 178, 178, 184, 185, 185, 186, 187, 190, 191, 191, 192, 197, 202, 204, 204, 206, 208, 210, 211, 214, 217, 218, 221, 221, 224, 225, 226, 228, 233, 234, 234, 239, 241, 252, 257, 260, 262, 266, 268, 274, 278, 288, 303, 304, 309, 315, 325, 328, 679, 679, 684, 684, 687, 688, 690, 695, 695, 695, 701, 703, 708, 709, 712, 712, 713, 714, 726, 728, 852, 852, 854, 855, 859, 860, 864, 866, 869, 870, 1081, 1081, 1090, 1090, 1095, 1095, 1097, 1098, 1102, 1102, 1394, 1396, 1418, 1419, 1431, 1433, 1440, 1461, 1464, 1467, 1469, 1479, 1483, 1483, 1488, 1492, 1515, 1523, 1536, 1550], "q = (1/2, 1/2, 0)": [51, 63, 64, 69, 70, 73, 73, 76, 77, 78, 83, 83, 84, 85, 87, 91, 93, 97, 101, 103, 108, 109, 111, 114, 115, 116, 119, 121, 124, 127, 127, 131, 133, 136, 137, 141, 151, 152, 155, 155, 156, 158, 162, 164, 167, 167, 169, 170, 171, 174, 175, 176, 179, 181, 182, 183, 183, 187, 188, 191, 193, 196, 199, 200, 202, 207, 208, 210, 211, 213, 215, 216, 217, 221, 223, 225, 227, 229, 230, 231, 235, 235, 235, 237, 239, 242, 242, 249, 257, 264, 269, 269, 272, 274, 277, 278, 279, 286, 308, 308, 314, 318, 680, 682, 683, 684, 687, 689, 692, 698, 699, 699, 703, 705, 708, 708, 717, 717, 723, 723, 728, 728, 851, 852, 853, 853, 858, 858, 863, 864, 867, 867, 1078, 1078, 1087, 1087, 1091, 1091, 1094, 1094, 1095, 1095, 1410, 1421, 1425, 1430, 1434, 1440, 1446, 1450, 1468, 1473, 1474, 1476, 1482, 1484, 1486, 1494, 1520, 1536, 1539, 1540], "q = (1/2, 1/2, 1/2)": [51, 61, 66, 66, 69, 72, 74, 76, 79, 80, 81, 82, 83, 87, 88, 91, 93, 100, 102, 102, 105, 108, 111, 112, 115, 117, 120, 121, 125, 126, 130, 130, 135, 136, 138, 141, 150, 151, 153, 155, 157, 161, 163, 164, 166, 168, 170, 171, 171, 173, 174, 176, 178, 180, 182, 183, 183, 185, 187, 191, 194, 196, 197, 200, 203, 204, 208, 208, 212, 214, 215, 219, 220, 224, 224, 224, 225, 227, 230, 230, 233, 236, 239, 239, 241, 242, 246, 250, 256, 258, 261, 262, 271, 276, 280, 281, 284, 289, 307, 308, 313, 317, 680, 682, 683, 684, 687, 688, 692, 698, 699, 699, 703, 705, 708, 708, 717, 717, 723, 723, 728, 728, 851, 852, 853, 853, 858, 858, 863, 864, 867, 867, 1078, 1078, 1087, 1087, 1091, 1091, 1094, 1094, 1095, 1095, 1410, 1421, 1427, 1430, 1434, 1439, 1446, 1448, 1464, 1474, 1475, 1478, 1478, 1485, 1491, 1494, 1523, 1533, 1536, 1540]}, "dispersion_cm-1": {"(ζ, 0, 0)": {"ζ = 0": [0, 0, 0, 50, 54, 56, 61, 63, 64, 67, 67, 70, 72, 75, 76, 82, 86, 86, "…", 1484, 1506, 1534, 1539, 1550], "ζ = 1/2*": [18, 20, 43, 49, 54, 54, 59, 61, 64, 65, 70, 73, 74, 74, 75, "…", 1490, 1506, 1533, 1536, 1550], "ζ = 1": [36, 37, 37, 40, 51, 60, 62, 62, 69, 70, 73, 74, 75, 76, 77, "…", 1492, 1515, 1523, 1536, 1550]}, "(0, ζ, 0)": {"ζ = 0": [0, 0, 0, 52, 54, 55, 61, 63, 64, 67, 67, 70, 72, 74, 76, 83, 85, "…", 1484, 1506, 1538, 1539, 1547], "ζ = 1/2*": [51, 63, 64, 70, 71, 72, 75, 76, 77, 80, 81, 82, 84, 85, 87, "…", 1494, 1520, 1536, 1539, 1541], "ζ = 1": [36, 37, 37, 40, 51, 60, 62, 62, 69, 70, 73, 74, 75, 76, 77, "…", 1492, 1515, 1523, 1536, 1550]}, "(0, 0, ζ)": {"ζ = 0": [0, 0, 0, 50, 54, 56, 61, 63, 64, 67, 67, 70, 72, 74, 76, 82, 85, "…", 1484, 1485, 1506, 1538, 1539], "ζ = 1/4*": [15, 17, 28, 43, 48, 53, 58, 64, 67, 68, 71, 72, 72, 76, 80, "…", 1484, 1485, 1504, 1536, 1541], "ζ = 1/2": [28, 30, 33, 35, 51, 55, 56, 57, 65, 66, 71, 72, 73, 77, 78, "…", 1484, 1485, 1500, 1536, 1542]}}, "density_of_states": {"bin_width_cm-1": 100, "percent_of_modes": [13, 28, 20, 3, 0, 0, 6, 6, 6, 0, 6, 0, 0, 0, 9, 3]}, "mean_frequency_cm-1": 497, "mean_frequency_by_element_cm-1": {"Ba": 95, "La": 138, "C": 1010, "O": 492, "F": 208}, "debye_temperature_of_the_mean_frequency_K": 953, "widest_gap_cm-1": 326, "branch_groups": [{"branches": 102, "range_cm-1": [0, 353], "kinetic_energy_percent": {"O": 53, "Ba": 18, "F": 12, "La": 12}}, {"branches": 20, "range_cm-1": [679, 728], "kinetic_energy_percent": {"O": 92}}, {"branches": 10, "range_cm-1": [851, 874], "kinetic_energy_percent": {"C": 78, "O": 22}}, {"branches": 2, "range_cm-1": [1078, 1081], "kinetic_energy_percent": {"O": 100}}, {"branches": 8, "range_cm-1": [1087, 1103], "kinetic_energy_percent": {"O": 100}}, {"branches": 20, "range_cm-1": [1394, 1551], "kinetic_energy_percent": {"C": 73, "O": 27}}], "zero_point_energy_meV_per_atom": 92.3, "vibrational_free_energy_meV_per_atom": {"50 K": 92, "100 K": 90, "200 K": 78, "298 K": 59, "600 K": -30, "1000 K": -199}, "vibrational_entropy_J_per_K_mol_atoms": {"50 K": 2.0, "100 K": 6.8, "200 K": 15.2, "298 K": 21.4, "600 K": 34.7, "1000 K": 46.1}, "isochoric_heat_capacity_J_per_K_mol_atoms": {"50 K": 4.2, "100 K": 9.7, "200 K": 14.3, "298 K": 16.8, "600 K": 21.1, "1000 K": 23.2}, "isochoric_specific_heat_at_298_K_J_per_g_K": 0.441, "mean_on_site_force_constant_N_per_m": {"Ba": 89, "La": 197, "C": 900, "O": 383, "F": 55}, "rms_displacement_along_one_axis_at_298_K_Å": {"Ba": 0.096, "La": 0.076, "C": 0.087, "O": 0.111, "F": 0.128}, "rms_displacement_along_one_axis_at_0_K_Å": {"Ba": 0.039, "La": 0.033, "C": 0.052, "O": 0.064, "F": 0.071}, "rms_displacement_by_axis_at_298_K_Å": {"Ba": {"a": 0.096, "b": 0.1, "c": 0.092}, "La": {"a": 0.076, "b": 0.073, "c": 0.08}, "C": {"a": 0.087, "b": 0.083, "c": 0.092}, "O": {"a": 0.106, "b": 0.102, "c": 0.124}, "F": {"a": 0.131, "b": 0.148, "c": 0.1}}}, "ground_state": {"method": "r²SCAN", "program": "dft", "energy_above_hull_meV_per_atom": 0, "magnetic_order": "none"}, "notes_on_the_results": {"notes": ["The zone's boundary is listed only where a wave doubles the cell. The softest mode there has 41% of its kinetic energy on Ba, 29% on La and 20% on O, and moves the atoms mostly along a. Ba moves furthest."]}, "run_times": {"this_property": ["r²SCAN single point, 422 runs: from 13 s (54 atoms, 24 k-points) to 3.0 min (108 atoms, 12 k-points) on 16 vCPUs, summing to 6.4 h.", "r²SCAN DFPT permittivity and Born charges with their ground state (54 atoms, 25 k-points, further k-points of its own for the field's response): 51 s on 16 vCPUs (Intel Xeon).", "phonopy, phonon spectrum and thermal properties from given force constants (54 atoms): 25 s on 4 vCPUs (AMD EPYC).", "phonopy, phonon density of states from given force constants (54 atoms): 10 s on 4 vCPUs (AMD EPYC).", "phonopy, phonon dispersion from given force constants (54 atoms): 2 s on 4 vCPUs (AMD EPYC).", "Together these used 102 vCPU-hours."]}}